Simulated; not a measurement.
{"property": "binding of a point defect to a dislocation", "host": "BAs", "host_structure": "zinc-blende", "dislocation": "30° Shockley partial", "burgers_vector": "1/6⟨112⟩, 1.95 Å long", "line": "⟨110⟩", "glide_plane": "{111}", "core": "B core", "form": "glide set, with its core atoms paired along the line", "defect": "Si in place of B", "series": ["Substitutes for B, and its vacancy, at the 30° Shockley partial (B core) in BAs, by defect", "Si in place of B at the dislocations of BAs, by dislocation"], "definition": "The defect's energy in the perfect crystal less that at its best place found at the core, each over the same cell without it, so that a positive value means attraction. The defect is defined by the atoms added and removed, and may take any shape. The main value has the Fermi level at the middle of each method's own gap, and on each side the charge that HSE06 makes stable there, among those found. The cores' own bands keep their filling.", "cell": "A periodic cell of 576 atoms, 13.5 Å long along the line, has two straight dislocations of opposite sign, joined by a ribbon of intrinsic stacking fault. Each lies 16 Å from the nearest other, and the cell was strained to cancel its mean stress, except along the line. The two cores are chemically unlike, and can carry opposite charges, which shifts each one's electrostatic potential. One dislocation takes the defect.", "method": "Plane-wave PAW DFT in our DFT code, at 0 K, with no vibrations or spin–orbit coupling. Every run has a cutoff of 330 eV (the middle of its fade, and below the program's default for many elements), with our DFT code's larger frozen core for As, and Gaussian smearing of 0.01 eV. r²SCAN relaxed the structures, at its own lattice. The values in HSE06 and a dielectric-dependent r²SCAN hybrid (10.7% exact exchange, which is 1/ε∞ in r²SCAN) are single points on those. Each supercell's energy follows our DFT code's search for lower electronic states, magnetic ones included. The reference is a perfect supercell of 576 atoms with the same length along the line. Forces are under 0.02 eV/Å, at the k-point (¼, ¼, ¼). Charged cells have Kumagai and Oba's correction, with r²SCAN's static permittivity (a mean of 9.4), and the two cells are aligned by the potential at the atoms farthest from the cores. A charge counts only where our own test finds its carriers bound to the defect, and not spread through the cell or along a core. A carrier that only a hybrid's own relaxation would trap is missed.", "search": "At the core the learned potential PET-MAD made 62 relaxations, from unlike sites and from random leaps. At each charge of the main search another learned potential relaxed 40 starts. DFT relaxed 8 structures: the lowest of those and some sites picked for their strain or bonding, and at other charges its own lowest and some with a bond opened. The perfect crystal was searched likewise, with 3 in DFT.", "known_errors": "This kind of calculation missed its small check against measurements. In Si, r²SCAN binds neutral O 44% and neutral B 90% more strongly than measured, and neutral Au 53% more weakly, though measurements average over sites. A weaker check of sites, mostly against images of nitride alloys, passed with 9 of 10: in eight cases in GaN, AlN and diamond (four from one experiment) r²SCAN puts the solute on the observed side of the core, as its size alone would, and in GaN it picks the dislocation that gathers more Al, but not the one that gathers more Mg. Binding energies in other hosts, and the charge levels, are unchecked. In 15 repeats, a cell with 1.8 times the atoms changed r²SCAN's binding by 0.025 eV (3%) on average, and by up to 0.08 eV (20%) for a charged dopant in GaAs. In 5, a longer line changed it by 0.016 eV (1%) on average. In 29 random cases, two searches from different seeds, one twice as wide and neither with exchanges of atoms, gave main values within 0.05 eV in 25. For a vacancy and an interstitial in SiC they differed by 0.6 and 0.7 eV (19 and 66%). In 6 cases the energy at some charge differed by over 0.1 eV, so the other charges and the levels are less sure. On 67 bindings in 14 semiconductors, r²SCAN in VASP differed by 0.024 eV (2%) on average, and at most by 0.18 eV (43%), for Cu in InP. That leaves out five in which VASP ended in another spin state, and those in which it gave no value. In 58 tests of r²SCAN, PBEsol and RPBE on small cells, these settings gave forces within 0.5% of those at 600 eV with the default cores.", "doubts": ["A charged defect's binding here includes the electrostatic potential of a charged line, which depends on the distance to the other core, and in a real crystal on its screening.", "Some of these results are doubtful; see the notes after them."], "charge": {"at_the_core": 1, "in_the_perfect_crystal": 1}, "binding_energy_eV": {"r²SCAN": 0.97, "HSE06": 1.01, "dielectric-dependent r²SCAN hybrid": 0.99}, "agreement": "All find attraction. They span 0.04 eV, or 4% of their mean size.", "by_charge": {"+1": {"r²SCAN at the core": "1 B + 3 As at 2.04–2.33 Å, 0.0 μB", "r²SCAN in the perfect crystal": "4 As at 2.28 Å, 0.0 μB", "binding_eV": {"r²SCAN": 0.97, "HSE06": 1.01}}, "0": {"r²SCAN at the core": "changes the other dislocation's bonds, probably by passing carriers to it", "r²SCAN in the perfect crystal": "leaves electrons in a band"}, "−1": {"r²SCAN at the core": "changes the other dislocation's bonds, probably by passing carriers to it", "r²SCAN in the perfect crystal": "leaves electrons in a band"}}, "charge_levels": {"about": "Transitions between the charges that count, in eV above the perfect crystal's valence edge, so with no shallow, hydrogen-like ones. HSE06 has only the charges that r²SCAN makes stable in or near its gap, at the core or in the crystal. The core's are given only within the window in which the clean core stays neutral, as judged by the clean array's bands and by opening a bond to trap two carriers.", "r²SCAN": {"crystal's_gap": 1.4, "in_the_perfect_crystal": "none found", "window": [0.11, 0.7], "at_the_core": "none found", "binding_eV_with_the_Fermi_level_at_the_window's_ends": [0.97, 0.97]}, "HSE06": {"crystal's_gap": 1.84, "in_the_perfect_crystal": "none found", "window": [0.12, 1.16], "at_the_core": "none found", "binding_eV_with_the_Fermi_level_at_the_window's_ends": [1.01, 1.01]}}, "by_place": {"about": "r²SCAN's binding at each unlike place that it relaxed, with the charge +1 there and in the perfect crystal.", "columns": ["x from the core's middle (Å)", "y", "the clean site's volume (% over the crystal's)", "nearest atoms", "binding (eV)"], "rows": [[0.1, 0.4, -8.0, "1 B + 3 As at 2.04–2.33 Å", 0.97], [0.1, 0.4, -7.4, "1 B + 3 As at 2.04–2.32 Å", 0.95], [1.6, -2.5, 6.6, "4 As at 2.30–2.34 Å", 0.76], [-8.7, 8.5, 0.0, "4 As at 2.27–2.28 Å", 0.0, "between the dislocations"]]}, "structures_in_r²SCAN": {"about": "Of the main states. Atoms are given in Å from the guest, with z along the line, and at the core y normal to {111}. The crystal's nearest neighbours are 2.07 Å apart. A Löwdin charge depends on its basis, and suits only a comparison of the two places.", "clean_core": {"period_ang": 6.77, "in_6.77_ang_of_line": {"rings_of_3_4_5_or_7_atoms": {"5": 3}, "atoms_without_their_four_usual_neighbours": {"B bonded to 3 As and 1 B": 2}}, "shortest_and_longest_bonds_ang": {"B–As": [2.0, 2.19], "B–B": [1.82, 1.82]}, "least_and_greatest_bond_angle_deg": [87, 130]}, "at_the_core": {"ang_from_the_core's_middle": 0.4, "side": "the extra half-plane's (compressed)", "clean_site's_Voronoi_volume_percent_over_the_crystal's": -8.0, "clean_site's_neighbours": {"As": 3, "B": 1}, "electron's_potential_energy_at_the_clean_site_over_the_far_atoms'_eV": 0.84, "nearest_atoms": "1 B + 3 As at 2.04–2.33 Å", "ang_off_its_site": 0.05, "host_atoms_that_moved_over_0.3_bonds": 0, "Lowdin_charge_e": 0.39, "moment_added_to_the_cell_muB": 0.0, "charge_correction_eV": 0.09, "atoms": ["Si 0.00 0.00 0.00", "B -0.04 0.03 -2.04", "As 1.98 -0.94 0.46", "As 0.00 2.15 0.80", "As -1.84 -0.89 1.12", "B -2.86 -0.16 -0.60", "As -1.84 -0.84 -2.27", "B -1.01 2.77 -0.85", "B 2.85 -0.18 -1.23", "As -0.03 2.02 -2.52", "B 1.55 -2.98 0.16", "B 1.95 2.69 0.68", "As 1.68 -0.84 -2.86", "B 2.70 -0.14 2.26", "As -2.89 1.93 -0.70", "As -0.51 -3.56 -0.17", "As 2.87 1.93 -1.05", "B -1.59 -2.93 1.43"]}, "in_the_perfect_crystal": {"nearest_atoms": "4 As at 2.28 Å", "ang_off_its_site": 0.0, "host_atoms_that_moved_over_0.3_bonds": 0, "Lowdin_charge_e": 0.28, "moment_added_to_the_cell_muB": 0.0, "charge_correction_eV": 0.09, "atoms": ["Si 0.00 0.00 0.00", "As 1.08 -0.76 -1.86", "As 1.08 -0.76 1.86", "As -2.15 -0.76 0.00", "As 0.00 2.28 0.00", "B -0.01 0.00 -3.43", "B -0.01 0.00 3.43", "B -2.98 0.00 -1.73", "B -2.98 0.00 1.73", "B -1.00 2.81 -1.72", "B -1.00 2.81 1.73", "B -1.98 -2.82 0.00", "B 2.00 2.80 0.00", "B 2.99 0.00 -1.71", "B 0.99 -2.82 1.71", "B 2.99 0.00 1.71", "B 0.99 -2.82 -1.71"]}}, "notes_on_the_results": {"doubts": ["In r²SCAN the clean cell would itself take up charge at that Fermi level, so the neutral line isn't the true reference there."]}, "run_times": ["r²SCAN relaxation of the host alone in the dipole's cell, with a search for lower electronic states, in our DFT code (576 atoms): 33 s on one H100.", "a search of a defect's sites and shapes, with the learned potential PET-MAD, 2 runs (576 atoms): 202 to 262 s each on 16 vCPUs (AMD EPYC).", "r²SCAN relaxation of the defect in the dipole's cell, with a search for lower electronic states, in our DFT code, 8 runs (576 atoms): 21 to 40 s each on one H100.", "relaxations with a learned potential, and not DFT, 6 runs (576 atoms): 5 to 8 s each on one shared H100.", "HSE06 single point of the defect in the dipole's cell, with a search for lower electronic states, in our DFT code (576 atoms): 34 s on one H100.", "HSE06 single point of the host alone in the dipole's cell, with a search for lower electronic states, in our DFT code (576 atoms): 39 s on one H100.", "r²SCAN relaxation of carriers that the clean core traps, in the dipole's cell, with a search for lower electronic states, in our DFT code, 2 runs (576 atoms): 32 to 42 s each on one H100.", "dielectric-dependent r²SCAN hybrid single point of the defect in the dipole's cell, with a search for lower electronic states, in our DFT code (576 atoms): 45 s on one H100.", "dielectric-dependent r²SCAN hybrid single point of the host alone in the dipole's cell, with a search for lower electronic states, in our DFT code (576 atoms): 48 s on one H100.", "r²SCAN relaxation of the host alone in the perfect supercell, with a search for lower electronic states, in our DFT code (576 atoms): 20 s on one H100.", "r²SCAN relaxation of the defect in the perfect supercell, with a search for lower electronic states, in our DFT code, 3 runs (576 atoms): 20 to 30 s each on one H100.", "HSE06 single point of the defect in the perfect supercell, with a search for lower electronic states, in our DFT code (576 atoms): 36 s on one H100.", "HSE06 single point of the host alone in the perfect supercell, with a search for lower electronic states, in our DFT code (576 atoms): 38 s on one H100.", "dielectric-dependent r²SCAN hybrid single point of the defect in the perfect supercell, with a search for lower electronic states, in our DFT code (576 atoms): 45 s on one H100.", "dielectric-dependent r²SCAN hybrid single point of the host alone in the perfect supercell, with a search for lower electronic states, in our DFT code (576 atoms): 47 s on one H100."]}